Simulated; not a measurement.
{"formula": "Sr6RhAu3", "space_group": "P2_1/c", "property": "Mössbauer parameters", "of": {"nucleus": "197Au"}, "method": {"name": "r²SCAN", "program": "dft", "known_error": "Those of linear gold(I) were 11 to 38% too small, and those of square-planar gold(III) up to 1.9 mm/s off, most of all where the measured one is near zero."}, "notes": ["Spin–orbit coupling is left out, which can move the gradients at and beside Au. In our tests it moved some heavy elements' by next to nothing, and Bi's in Bi₂Se₃ by over half.", "The line was fitted to shifts from −1.47 to +2.45 mm/s, so one outside that range may be further off."], "structure": {"cell": {"a": 7.548, "b": 8.236, "c": 13.141, "beta": 122.78}, "sites": [["Sr", "4e", 0.0876, 0.0531, 0.2434], ["Sr", "4e", 0.2372, 0.6904, 0.0745], ["Sr", "4e", 0.382, 0.1713, 0.0645], ["Rh", "2a", 0, 0, 0], ["Au", "2d", 0.5, 0, 0.5], ["Au", "4e", 0.3072, 0.1091, 0.7588]], "relaxed_in": "r²SCAN", "starting_structure": "a calculated one from the Alexandria database"}, "values": {"sites": {"Au1": {"isomer_shift_mm_per_s": null, "quadrupole_splitting_mm_per_s": 0.78, "Vzz_1e21_V_per_m2": 7.19, "asymmetry": 0.34, "Vzz_axis": "towards a neighbouring Sr"}, "Au2": {"isomer_shift_mm_per_s": null, "quadrupole_splitting_mm_per_s": -1.0, "Vzz_1e21_V_per_m2": -8.64, "asymmetry": 0.76, "Vzz_axis": "at 83° to its shortest bond (to Sr)"}}}, "ground_state": {"method": "r²SCAN", "program": "dft", "energy_above_hull_meV_per_atom": 38, "magnetic_order": "none"}, "notes_on_the_results": {"notes": ["The parameters are for atoms at rest. Velocities are for the γ ray of 77.3 keV. The splitting has the sign of eQVzz, for the ground level's tabulated quadrupole moment Q of +547 mb (Stone, IAEA, INDC(NDS)-0833, 2021). A site's number counts its element's sites in the structure's order.", "At Au1 the isomer shift comes out as +8.89 mm/s.", "At Au2 the isomer shift comes out as +7.20 mm/s.", "By Löwdin's projections in the DFT code, Au1's d orbitals hold 9.70 electrons, and dxy + dx²−y² − (dxz + dyz)/2 − dz² is 0.00, with z along the axis of Vzz; Au2's d orbitals hold 9.73 electrons, and dxy + dx²−y² − (dxz + dyz)/2 − dz² is −0.01, with z along the axis of Vzz. These counts move charge from anions to cations, so they compare only between sites with like neighbours, and to about 0.03 electron. A positive imbalance makes Vzz more positive, but uneven p orbitals, which aren't counted, often outweigh it.", "The isomer shift is against a source in Pt, from the density at the nucleus by a straight line that is fitted to the measured shifts of 12 sites. It misses those by nearly a fifth of their range, so the shift isn't given as a value."]}, "run_times": {"this_property": ["r²SCAN single point with electric field gradients (20 atoms, 280 k-points): 69 s on 16 vCPUs (Intel Xeon).", "r²SCAN single point with electric field gradients on a coarser k-mesh as a check (20 atoms, 140 k-points): 4.4 min on 4 vCPUs (Intel Xeon).", "r²SCAN single point (20 atoms, 140 k-points): 67 s on 16 vCPUs (Intel Xeon).", "Together these used 54 vCPU-minutes."]}}